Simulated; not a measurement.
{"formula": "CrTeBr", "space_group": "P3m1", "property": "one free layer's structure and bands, and the energy to peel it off the crystal", "method": {"name": "r²SCAN+rVV10, with HSE06 for the gap that is marked so", "program": "dft", "known_error": "Layers with moments or a Hubbard U are all but untested against measurement, and in our tests of r²SCAN+rVV10 on others its exfoliation energies lay within the wide scatter of measurements for three crystals and 35% under the one measurement for a fourth, the gaps of 11 monolayers were on average a fifth narrower than tunnelling spectra give on a substrate (which itself narrows them), and the ionisation energies of three dichalcogenides were within 0.15 eV of the usual values on a substrate, so that with the narrow gaps their affinities came out 0.4 to 0.6 eV too large, while wide-gap BN's ionisation energy was 1.5 eV too small. Those tests were all without HSE06."}, "notes": ["The layer is polar, so its ionisation energies and affinities are for its lower face and then its upper one, by the heights in its structure.", "The layer's other figures leave out spin–orbit coupling.", "The free layer keeps the order of spins that it has within the crystal, and no other was tried.", "The shortest contact between the crystal's layers is Te–Br.", "The layer was relaxed with about 14 Å of vacuum between its images, keeping its symmetry, and wasn't tested for distortions or unstable vibrations. Its cell is converged to about 0.3% by its stress, with any steps made between relaxations in fixed cells.", "The space group and the ground state are the bulk crystal's, as are the sizes of the errors in the later notes, though their warnings about the method hold for the layer too.", "The remaining notes are on the crystal's structure and ground state.", "Without a U, the gap in r²SCAN+rVV10 of a compound with moments on an open d shell can be several times too narrow.", "With spin–orbit coupling a gap in r²SCAN+rVV10 is usually too narrow, so it needn't be nearer the real one than the gap without.", "r²SCAN+rVV10 can choose the wrong magnetic order, or give one to a crystal that really has none."], "caution": "Some of these results are doubtful; see the notes after them.", "values": {"exfoliation_energy_meV_per_Å2": 15.4, "exfoliation_energy_meV_per_atom": 63, "layer_band_gap_eV": 0.96, "layer_gap_is_direct": false, "layer_least_direct_gap_within_one_spin_eV": 1.93, "layer_valence_top_at": "Γ", "layer_conduction_bottom_at": "a point 0.9 of the way from Γ to K", "layer_band_gap_hse06_eV": 1.28, "layer_band_gap_with_spin_orbit_eV": 0.69, "layer_ionisation_energy_eV": [5.48, 5.27], "layer_electron_affinity_eV": [4.52, 4.31], "layer_step_in_vacuum_level_eV": 0.21, "layer_magnetic_order": "ferromagnetic", "layer_net_moment_μB_per_formula_unit": 3.0, "layer_thickness_between_outermost_nuclei_Å": 3.08, "layer_strain_when_freed_percent": -0.2, "layer_spacing_in_the_crystal_Å": 6.48, "shortest_contact_between_layers_Å": 4.04}, "structure": {"free_layer": {"layer_group_in_its_standard_setting": "p3m1", "cell": {"a": 3.765, "b": 3.765, "gamma": 120.0}, "columns": ["element", "x", "y", "height_Å", "moment_within_its_sphere_μB"], "atoms": [["Cr", 0.6667, 0.3333, 0.018, 3.16], ["Te", 0.3333, 0.6667, -1.54, -0.23], ["Br", 0.0, 0.0, 1.54, -0.02]], "relaxed_in": "r²SCAN+rVV10"}, "bulk_crystal": {"cell": {"a": 3.771, "c": 6.477}, "sites": [["Cr", "1a", 0, 0, 0], ["Te", "1b", "1/3", "2/3", 0.24], ["Br", "1c", "2/3", "1/3", 0.7663]], "relaxed_in": "r²SCAN+rVV10", "starting_structure": "a calculated one from the Alexandria database"}}, "ground_state": {"method": "r²SCAN+rVV10", "program": "dft", "energy_above_hull_meV_per_atom": 0, "magnetic_order": "ferromagnetic", "kind_of_order_is_decided_in_this_method": false}, "notes_on_the_results": {"notes": ["The edges of the layer's gap belong to opposite spins.", "Where the edges lie is less sure than the gap, since other valleys may come close.", "In HSE06, by the DFT code, at the same positions and without spin–orbit coupling or a dipole correction, the layer's gap is 1.28 eV. The crystal's gap in HSE06 is 1.03 eV.", "In the DFT code's r²SCAN+rVV10, with no dipole correction, the layer's gap is 0.69 eV with spin–orbit coupling and 0.96 eV without. The run with the coupling was started with the spins along the layer's normal.", "The remaining notes are on the crystal's structure and ground state.", "The crystal's relaxation began in space group Cm with 3 atoms in the primitive cell, and ended within 0.03 Å of the higher symmetry of space group P3m1.", "The magnetic order is undecided, since the lowest states are too close to rank with confidence.", "The gap depends on the order: in r²SCAN+rVV10 and on the same k-points, another state, with opposed spins and no net moment, has a gap that is 0.24 eV wider."]}, "run_times": {"this_property": ["r²SCAN+rVV10 single point, 6 runs (3 atoms, spin-polarised): from 11 s (64 k-points, cell with vacuum) to 33 s (384 k-points) on 4 vCPUs (Intel Xeon), summing to 1.9 min.", "r²SCAN+rVV10 relaxation in a fixed cell, 3 runs (3 atoms, 64 k-points, spin-polarised, cell with vacuum): from 25 s to 31 s (both of those: 3 steps) on 4 vCPUs (Intel Xeon), summing to 83 s.", "r²SCAN+rVV10 single point with band energies, 7 runs (3 atoms, spin-polarised, cell with vacuum): from 20 s (64 k-points, bands at 36 k-points) to 40 s (64 k-points, bands at 97 k-points) on 4 vCPUs (Intel Xeon), summing to 3.7 min.", "HSE06 single point with band energies, 4 runs (3 atoms, spin-polarised): from 36 s (36 k-points, bands at 7 k-points, cell with vacuum) to 53 s (144 k-points, bands at 3 k-points) on 16 vCPUs (Intel Xeon), summing to 3.2 min.", "PBEsol+U single point, 12 runs (3 atoms, spin-polarised): from 6 s to 8 s (both of those: 16 k-points, cell with vacuum) on 4 vCPUs (Intel Xeon), summing to 83 s.", "PBEsol+U search for the lowest filling of the orbitals, 2 runs (3 atoms, spin-polarised, light settings): 4 s (16 k-points, cell with vacuum) and 17 s (36 k-points) on 4 vCPUs (Intel Xeon).", "r²SCAN+rVV10+SOC single point with band energies (3 atoms, 98 k-points, bands at 16 k-points, cell with vacuum): 52 s on 4 vCPUs (Intel Xeon).", "r²SCAN+rVV10+SOC single point with band energies (3 atoms, 98 k-points, with a search for the band edges over many further k-points, cell with vacuum): 11 s on 16 vCPUs (Intel Xeon).", "Together these used 92 vCPU-minutes."]}}